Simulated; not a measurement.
{"formula": "CeNi2", "space_group": "Fd-3m", "property": "vacancy", "of": {"defect": "Ce vacancy", "charge": 0}, "method": {"name": "r²SCAN supercell, relaxed in a fixed cell", "program": "dft", "known_error": "In 25 pure metals the vacancy's energy was 0.3 eV from the measured one on average and up to 1.1 eV off; no alloy or metallic compound was checked, and of magnetic compounds only two oxides, whose O vacancies were 0.3 and 0.9 eV too high."}, "notes": ["The remaining notes are on the crystal's structure and ground state.", "r²SCAN leaves the 4f electron of trivalent Ce at the Fermi level, which can make an insulator a metal. A partly filled 4f shell has several states in r²SCAN, and a calculation can end in one that is up to 0.1 eV per atom above the lowest."], "structure": {"origin_choice": 2, "cell": {"a": 7.122}, "sites": [["Ce", "8a", 0.125, 0.125, 0.125], ["Ni", "16d", 0.5, 0.5, 0.5]], "relaxed_in": "r²SCAN", "starting_structure": "a measured one from the Crystallography Open Database"}, "values": {"formation_energy_with_its_atom_put_in_its_element_eV": null, "element_as": null, "change_of_net_moment_muB": null}, "ground_state": {"method": "r²SCAN", "program": "dft", "energy_above_hull_meV_per_atom": 35, "magnetic_order": "none"}, "notes_on_the_results": {"notes": ["Its energy isn't settled. It changes the moments of atoms over 5.0 Å away by up to 0.6 μB, so either its own holes or electrons have settled far from it, or the whole supercell has turned magnetic. In a supercell of 48 atoms that repeats every 10.1 Å, the calculation gave −0.01 eV for the vacancy, against fcc Ce (space group Fm-3m). The cell's net moment changed by 7.65 μB. A lone vacancy's energy in this crystal may be very different, so nothing here counts as a value. A learned potential (PET-OMat) gave DFT its first guess."]}, "run_times": {"this_property": ["The learned potential PET-OMat, relaxations of a supercell with a vacancy (47 atoms, 1 defect position): 24 s on 16 vCPUs (Intel Xeon).", "r²SCAN relaxation in a fixed cell, 5 runs (3×3×3 k-mesh): from 22 s (47 atoms, 5 steps) to 47 s (47 atoms, spin-polarised, 4 steps) on 16 vCPUs, summing to 3.0 min.", "r²SCAN single point, 9 runs (47 atoms, spin-polarised): from 29 s to 2.3 min (both of those: 3×3×3 k-mesh) on 16 vCPUs, summing to 10 min.", "r²SCAN single point, 2 runs (6 atoms): 3 s (6×6×6 k-mesh) and 6 s (12×12×12 k-mesh) on 4 vCPUs (AMD EPYC).", "Together these used 3.6 vCPU-hours.", "Its runs, timed or not, include those on the perfect crystal, but not any shared ones behind its element's energy."]}}